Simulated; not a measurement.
{"formula": "C5H2F4N2", "space_group": "P2_1/c", "property": "effective masses", "method": {"name": "r²SCAN+rVV10 without spin–orbit coupling or phonons, as the bare bands' conductivity masses, averaged over each edge's carriers at 300 K", "program": "The DFT code and BoltzTraP2 26.3.1"}, "notes": ["A carrier's mass is the harmonic mean over directions.", "The distance to the next band is the least at one k-point, among the states within 0.1 eV of the edge.", "Values are capped at 50 mₑ. A heavier mass is only rough, and the interpolation's noise can make it far too light.", "Coordinates of k are in the reciprocal axes of the conventional cell.", "The remaining notes are on the crystal's structure and ground state.", "In a crystal of molecules, the gap in r²SCAN+rVV10 was typically 35 to 45% narrower than by G₀W₀ in our tests."], "structure": {"cell": {"a": 5.94, "b": 13.038, "c": 7.101, "beta": 97.33}, "sites": [["C", "4e", 0.0379, 0.0886, 0.2068], ["C", "4e", 0.0804, 0.1912, 0.1873], ["C", "4e", 0.158, 0.5568, 0.2173], ["C", "4e", 0.2354, 0.7372, 0.1914], ["C", "4e", 0.2945, 0.637, 0.165], ["H", "4e", 0.1026, 0.0991, 0.7268], ["H", "4e", 0.3561, 0.0617, 0.6499], ["N", "4e", 0.0516, 0.7345, 0.7637], ["N", "4e", 0.2078, 0.042, 0.6942], ["F", "4e", 0.1801, 0.0167, 0.1559], ["F", "4e", 0.2656, 0.2205, 0.113], ["F", "4e", 0.3669, 0.6881, 0.6382], ["F", "4e", 0.4805, 0.6136, 0.0833]], "relaxed_in": "r²SCAN+rVV10", "starting_structure": "a measured one from the Crystallography Open Database"}, "values": {"electron_mass_mₑ": 5.0, "electron_masses_by_direction_mₑ": {"along b": 3.0, "along c": 4.5, "normal to the bc plane": 21}, "electron_density_of_states_mass_mₑ": 7.2, "effective_density_of_conduction_states_at_300_K_per_cm3": 4.9e+20, "conduction_bottom_at": "Γ", "distance_to_the_next_conduction_band_eV": 0.0, "hole_mass_mₑ": 19, "hole_masses_by_direction_mₑ": {"along b": 12, "along c": 14, "normal to the bc plane": "over 50"}, "hole_density_of_states_mass_mₑ": 20, "effective_density_of_valence_states_at_300_K_per_cm3": 2.3e+21, "valence_top_at": "zone-boundary point k = (0, 0.5, 0)", "distance_to_the_next_valence_band_eV": 0.0}, "ground_state": {"method": "r²SCAN+rVV10", "program": "dft", "energy_above_hull_meV_per_atom": 248, "magnetic_order": "none"}, "notes_on_the_results": {"notes": ["The valence band comes within 0.02 eV of its top at Γ too.", "Holes, whose edge lies at the zone-boundary point k = (0, 0.5, 0): 12.3 mₑ along b, 14.1 along c and 180 normal to the bc plane, with a harmonic mean of 19.0. Their band comes within 0.02 eV of that edge at Γ, where the gap counts as direct. Their density-of-states mass, with all bands and valleys, is 20.5 mₑ. Two bands meet at the edge, to within 5 meV.", "The remaining notes are on the crystal's structure and ground state.", "Its volume ends 10% smaller than in the measured structure from which it began. The calculation leaves out thermal and zero-point expansion."], "on_the_method": {"known_error": "We have no test on crystals of molecules or on bands as narrow as its electrons' and holes', whose masses depend strongly on the functional, and whose real carriers often hop as small polarons."}}, "run_times": {"this_property": ["r²SCAN+rVV10 single point with band energies, 6 runs (52 atoms, 18 k-points): from 9 s (bands at 1 k-point) to 2.9 min (bands at 320 k-points) on 16 vCPUs (Intel Xeon), summing to 6.3 min.", "BoltzTraP2, band interpolation and Boltzmann transport (52 atoms, 8 bands, 538 irreducible k-points): 6 s on 4 vCPUs (AMD EPYC).", "Together these used 1.7 vCPU-hours."]}}